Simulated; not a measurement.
{"formula": "AuZn6Ga2", "space_group": "Immm", "property": "Mössbauer parameters", "of": {"nucleus": "197Au"}, "method": {"name": "r²SCAN", "program": "dft", "known_error": "Those of linear gold(I) were 11 to 38% too small, and those of square-planar gold(III) up to 1.9 mm/s off, most of all where the measured one is near zero."}, "notes": ["Spin–orbit coupling is left out, which can move the gradients at and beside Au. In our tests it moved some heavy elements' by next to nothing, and Bi's in Bi₂Se₃ by over half.", "The line was fitted to shifts from −1.47 to +2.45 mm/s, so one outside that range may be further off."], "structure": {"cell": {"a": 4.148, "b": 6.058, "c": 12.532}, "sites": [["Au", "2a", 0, 0, 0], ["Zn", "4h", 0, 0.2422, 0.5], ["Zn", "8l", 0, 0.252, 0.1677], ["Ga", "4i", 0, 0, 0.3313]], "relaxed_in": "r²SCAN", "starting_structure": "a calculated one from the Alexandria database"}, "values": {"sites": {"Au": {"isomer_shift_mm_per_s": null, "quadrupole_splitting_mm_per_s": -0.64, "Vzz_1e21_V_per_m2": -5.56, "asymmetry": 0.71, "Vzz_axis": "along b"}}}, "ground_state": {"method": "r²SCAN", "program": "dft", "energy_above_hull_meV_per_atom": 56, "magnetic_order": "none"}, "notes_on_the_results": {"notes": ["The parameters are for atoms at rest. Velocities are for the γ ray of 77.3 keV. The splitting has the sign of eQVzz, for the ground level's tabulated quadrupole moment Q of +547 mb (Stone, IAEA, INDC(NDS)-0833, 2021).", "At Au the isomer shift comes out as +4.63 mm/s.", "At Au, a coarser mesh of k-points changes the quadrupole splitting by 0.03 mm/s.", "By Löwdin's projections in the DFT code, Au's d orbitals hold 9.77 electrons, and dxy + dx²−y² − (dxz + dyz)/2 − dz² is +0.01, with z along the axis of Vzz. These counts move charge from anions to cations, so they compare only between sites with like neighbours, and to about 0.03 electron. A positive imbalance makes Vzz more positive, but uneven p orbitals, which aren't counted, often outweigh it.", "The isomer shift is against a source in Pt, from the density at the nucleus by a straight line that is fitted to the measured shifts of 12 sites. It misses those by nearly a fifth of their range, so the shift isn't given as a value.", "The remaining notes are on the crystal's structure and ground state.", "The crystal's relaxation began in space group C2/m with 9 atoms in the primitive cell, and ended within 0.03 Å of the higher symmetry of space group Immm."]}, "run_times": {"this_property": ["r²SCAN single point with electric field gradients (9 atoms, 2,560 k-points): 21 s on 16 vCPUs (Intel Xeon).", "r²SCAN single point with electric field gradients on a coarser k-mesh as a check (9 atoms, 1,125 k-points): 58 s on 4 vCPUs (Intel Xeon).", "r²SCAN single point (9 atoms, 512 k-points): 18 s on 16 vCPUs (AMD EPYC).", "Together these used 14 vCPU-minutes."]}}